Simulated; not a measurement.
{"formula": "Y2Ni3GaSi4", "space_group": "P-4m2", "property": "Bader charges", "method": {"name": "r²SCAN, with Bader's analysis of the density", "program": "our DFT code", "known_error": "In our tests on over 100 crystals, our DFT code's and VASP's mean charges of an element differed by 0.01 e in the median, and by about 0.3 e at most, in perchlorates, where our DFT code's match a calculation with all the electrons."}, "notes": ["Sites are numbered by element in the order of the structure's list, and are given only where an element's atoms differ by 0.05 e or more.", "A Bader charge is not an oxidation state: in a salt it's usually smaller, and in an alloy it also counts how the atoms share the space.", "Our own script averages the atoms' charges, and gives any maximum of the density on a bond between two like atoms of a non-metal or metalloid to those atoms.", "Electrons between the atoms, as in an electride, count as an atom's unless the density has a maximum there."], "structure": {"cell": {"a": 3.936, "c": 9.81}, "sites": [["Y", "2g", 0, 0.5, 0.2598], ["Ni", "1a", 0, 0, 0], ["Ni", "2g", 0, 0.5, 0.6213], ["Ga", "1b", 0.5, 0.5, 0], ["Si", "1c", 0.5, 0.5, 0.5], ["Si", "1d", 0, 0, 0.5], ["Si", "2g", 0, 0.5, 0.8525]], "relaxed_in": "r²SCAN", "starting_structure": "a calculated one from the Alexandria database"}, "values": {"mean_charges_e": {"Y": 1.7, "Ni": -0.87, "Ga": 0.01, "Si": -0.2}, "charges_of_unlike_sites_e": {"Ni1": -0.47, "Ni2": -1.06, "Si1": 0.13, "Si2": 0.13, "Si3": -0.54}, "mean_basin_volumes_Å3": {"Y": 14.4, "Ni": 15.0, "Ga": 15.0, "Si": 15.8}}, "ground_state": {"method": "r²SCAN", "program": "our DFT code", "energy_above_hull_meV_per_atom": 8, "magnetic_order": "none"}, "run_times": {"this_property": ["Our DFT code, r²SCAN single point with Bader charges (10 atoms, 588 k-points): 44 s on 4 vCPUs (AMD EPYC)."]}}